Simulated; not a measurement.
{"fragment": "SiH2I2", "formula": "SiH2I2", "face": "IrSi(011)", "about": "Part of a network of reactions for the thermal atomic layer deposition of IrSi on itself. The slab was cut from the crystal at rev-vdW-DF2's lattice (a = 5.556, b = 3.295, c = 6.265 Å), and is 7.4 Å thick, with its lowest 50% of atoms held and Si outermost. In rev-vdW-DF2 it had the lowest surface energy, by only 1 to 3%, of 38 endings of 9 low-index faces that aren't polar, each in its smallest cell, at chemical potentials midway between those of the film's equilibria with its two neighbouring solids. In rev-vdW-DF2's tests of this slab with Cl, CO and an adatom, a finer k-mesh than the energies' moved an energy of adsorption by up to 0.03 eV (1.6%), and more held layers by 0.07 eV (4.1%), where the percentages are of those energies' mean size.", "method": "Plane-wave PAW DFT. rev-vdW-DF2 made the structures and vibrations, from starts that learned potentials proposed, and r²SCAN+rVV10, optB88-vdW and RPBE are single points on those structures. optB88-vdW is close kin to rev-vdW-DF2, so their agreement shows little, and RPBE has no dispersion, so it binds large fragments too weakly. A star marks what is adsorbed. Each fragment is alone in its cell on a clean face, where a film that grows is crowded and rough. Energies are electronic, with no zero-point energy unless they say so. The slab is Ir48Si48, with its lowest 48 atoms held, in a cell of 1.57 nm² by 25 Å, with a dipole correction. Its k-mesh is 2×2 shifted for structures and 2×2 shifted for energies, which are extrapolated from a Gaussian smearing of 0.2 eV. Each energy had a search for lower electronic states. rev-vdW-DF2's also tested for a magnet, and the other methods have spin only where it found one. Free molecules and solids were relaxed in rev-vdW-DF2 too, in cells and meshes of their own, and each method has one cutoff for them and the slab. Atoms count as bonded within 1.22 times the sum of their covalent radii plus 0.1 Å, and hollows of different stacking aren't told apart. Wavenumbers are with the slab held still, so by the reduced mass the stretch of a bond to one of its atoms is too low, by up to about half where that atom is much the lighter.", "search": "The learned potential PET-MAD relaxed 112 starts, which were made by bringing the free molecule down onto the face, so a form that lies behind a barrier isn't among them. It then tried 64 changes to the lowest. Another learned potential relaxed 144 more starts. DFT relaxed 5 of the proposed structures.", "known_errors": ["Against 9 binding energies of H, O and small molecules on Ru, Rh and Ir, derived from measurements, the mean absolute error was 0.33 eV (29% of the mean size) in rev-vdW-DF2, 0.49 (43%) in r²SCAN+rVV10, 0.33 (29%) in optB88-vdW and 0.29 (25%) in RPBE. In rev-vdW-DF2, all of them were too strong. RPBE's error is mostly that of NH₃ and two alkanes, which it binds too weakly or not at all. In rev-vdW-DF2, 7 differences between them of over 0.2 eV (0.61 on average) were 25% off, and 100% had the right sign. So rev-vdW-DF2 missed our pass mark (0.2 eV and 25%, with differences under 50% off and 85% right in sign). Trends between faces are barely tested. No measured case had a halogen, a precursor or a large ligand, or was on Mo or a compound.", "A random 75 early fragments were searched again, about three times as hard and from another seed. In rev-vdW-DF2 that found a state over 0.1 eV lower (3% of a mean formation energy) in 6 of them, by at most 0.8 eV. The larger ones among them had had about 50 to 65 starts on PET-MAD, where later ones have 112."], "first_starts_that_became_something_else_on_PET-MAD": {"SiHI2* + H*": 18, "SiHI* + H* + I*": 7, "SiH2I* + I*": 3, "SiH* + H* + 2 I*": 1}, "adsorption_energy_eV": {"reaction": "SiH2I2(g) → SiH2I2*", "rev-vdW-DF2": -0.75, "r²SCAN+rVV10": -0.85, "optB88-vdW": -0.8, "RPBE": 0.25, "range": "1.10 eV, 166% of their mean size (0.10 eV without RPBE)", "signs": "differ, but only by RPBE's"}, "formation_energy_eV": {"reaction": "2 HI(g) + SiH4(g) → SiH2I2* + 2 H2(g)", "rev-vdW-DF2": -2.08, "r²SCAN+rVV10": -2.25, "optB88-vdW": -2.16, "RPBE": -0.97, "range": "1.28 eV, 69% of their mean size (0.17 eV without RPBE)", "signs": "agree"}, "desorption": {"about": "Whole, by detailed balance with an ideal gas, assuming that every collision sticks with no barrier, on 15 sites a nm². It may react sooner. The adsorbate's atoms vibrate harmonically on a rigid slab, with imaginary modes and those under 50 cm⁻¹ raised to that, which understates the entropy of what is loosely bound.", "°C": [200, 300, 400], "rev-vdW-DF2_zero_point_change_on_adsorbing_eV": -0.02, "free_energy_of_adsorption_at_10_Pa_eV": {"rev-vdW-DF2": [0.52, 0.77, 1.02], "r²SCAN+rVV10": [0.41, 0.67, 0.92], "optB88-vdW": [0.47, 0.72, 0.97]}, "log10_rate_constant_per_s": {"rev-vdW-DF2": [9.2, 10.4, 11.3], "r²SCAN+rVV10": [8.1, 9.5, 10.5], "optB88-vdW": [8.7, 10.0, 10.9], "range": [1.1, 0.9, 0.8]}, "unbound_at_this_structure_or_too_weakly_bound_for_a_rate_in": ["RPBE"]}, "in_rev-vdW-DF2": {"bonded": "I to 1 Si", "bonds_to_the_slab_Å": {"I5–Si(s)": [3.06]}, "own_bonds_Å": {"I1–Si2": 2.45, "Si2–H3": 1.49, "Si2–H4": 1.53, "Si2–I5": 2.49}, "bader_charge_e": 0.09, "bader_charges_e": {"I1": -0.47, "Si2": 2.14, "H3": -0.61, "H4": -0.56, "I5": -0.41}, "work_function_eV": {"clean": 4.95, "with_it": 4.54}, "largest_move_of_a_slab_atom_Å": 0.06, "wavenumbers_cm-1": "16 18 26 34 43 81 112 292 363 422 593 696 772 1796 2163", "poses_and_their_eV_above_it_on_the_structures_mesh": [["I to 1 Si", 0.0], ["no bond to the slab", 0.05]], "structure_Å": "I1 0.00 0.00 3.00; Si2 -1.71 -1.73 2.78; H3 -2.70 -1.57 3.88; H4 -2.33 -1.68 1.38; I5 -0.77 -4.03 3.03; Si(s) -0.40 -4.33 0.01"}, "doubts": ["Some of these results are doubtful; see the notes after them."], "notes_on_the_results": {"doubts": ["In DFT 1 of its 5 starts didn't stay whole, and the lowest of those became SiHI2* + H*, so this minimum may be a high and short-lived one, whose energy is no guide to how strongly the face binds it."]}, "run_times": ["a search for a fragment's poses with the learned potential PET-MAD (101 atoms): 644 s on 16 vCPUs (AMD EPYC).", "relaxations with a learned potential, and not DFT (101 atoms): 19 s on one shared H100.", "rev-vdW-DF2 relaxation of a slab, 6 runs (96 to 101 atoms): 55 to 221 s each on 16 vCPUs (AMD EPYC).", "rev-vdW-DF2 single point on a slab, with a search for lower electronic states, 3 runs (96 to 101 atoms): 29 to 1,026 s each on 16 vCPUs (AMD EPYC, Intel Xeon).", "r²SCAN+rVV10 single point on a slab, with a search for lower electronic states, 2 runs (96 to 101 atoms): 116 to 149 s each on 16 vCPUs (AMD EPYC).", "optB88-vdW single point on a slab, with a search for lower electronic states, 2 runs (96 to 101 atoms): 31 to 38 s each on 16 vCPUs (AMD EPYC).", "RPBE single point on a slab, with a search for lower electronic states, 2 runs (96 to 101 atoms): 21 to 31 s each on 16 vCPUs (AMD EPYC).", "rev-vdW-DF2 force constants of an adsorbate by finite differences in the DFT code (101 atoms): 1,390 s on 16 vCPUs (Intel Xeon)."]}